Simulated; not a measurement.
{"formula": "PdTiF6", "space_group": "R-3", "property": "shifts of the vibrations at Γ with pressure", "method": {"name": "harmonic modes at Γ, from force constants by displacements in r²SCAN, in cells with 2% less and more volume, with the shape and atoms relaxed, in the same magnetic order", "program": "The DFT code, with our own scripts for the modes and their slopes", "known_error": "We haven't tested a magnet's slopes against measurement, but in 14 insulators without moments, half of 62 measured slopes, all under 10 cm⁻¹ per GPa, were met within 0.4."}, "notes": ["A Grüneisen parameter is −d ln ν/d ln V, and a slope is that times the frequency over the bulk modulus, both at zero pressure and 0 K.", "In our tests, two codes' Grüneisen parameters differed by up to 0.15 for lines above 170 cm⁻¹, and mostly by up to 0.4 for those from 90 to 150, and none under 90 was compared. For a line near 90 cm⁻¹ that pressure softens fast, they were −5.9 and −4.4.", "Polar modes are taken at their transverse frequencies.", "The magnetic order lowers the symmetry, and so splits some lines. Their means are given.", "The remaining notes are on the crystal's structure and ground state.", "r²SCAN can choose the wrong magnetic order, or give one to a crystal that really has none."], "caution": "The crystal's structure or ground state is in some doubt; see the notes after the results.", "values": {"highest_mode_slope_cm-1_per_GPa": -1.5, "highest_mode_gruneisen_parameter": -0.04, "least_gruneisen_parameter_of_modes_from_50_cm-1": -0.2, "modes": [{"frequency_cm-1": 118, "symmetry": "Eg", "allowed_in": "Raman", "gruneisen_parameter": 2.9, "slope_cm-1_per_GPa": 18.3, "kinetic_energy_and_motion": "F 100%; turns TiF₆ groups"}, {"frequency_cm-1": 151, "symmetry": "Eu", "allowed_in": "infrared", "gruneisen_parameter": -0.2, "slope_cm-1_per_GPa": -1.6, "kinetic_energy_and_motion": "F 84%, Pd 15%; bends TiF₆ groups"}, {"frequency_cm-1": 158, "symmetry": "Au", "allowed_in": "infrared", "gruneisen_parameter": 0.1, "slope_cm-1_per_GPa": 1.0, "kinetic_energy_and_motion": "F 64%, Pd 34%"}, {"frequency_cm-1": 196, "symmetry": "Eu", "allowed_in": "infrared", "gruneisen_parameter": 0.07, "slope_cm-1_per_GPa": 0.7, "kinetic_energy_and_motion": "F 53%, Pd 30%, Ti 17%"}, {"frequency_cm-1": 202, "symmetry": "Ag", "allowed_in": "Raman", "gruneisen_parameter": 2.1, "slope_cm-1_per_GPa": 23.0, "kinetic_energy_and_motion": "F 100%; turns TiF₆ groups"}, {"frequency_cm-1": 235, "symmetry": "Au", "allowed_in": "infrared", "gruneisen_parameter": 0.75, "slope_cm-1_per_GPa": 9.5, "kinetic_energy_and_motion": "F 83%; bends TiF₆ groups"}, {"frequency_cm-1": 276, "symmetry": "Ag", "allowed_in": "Raman", "gruneisen_parameter": 0.72, "slope_cm-1_per_GPa": 10.8, "kinetic_energy_and_motion": "F 100%; bends TiF₆ groups"}, {"frequency_cm-1": 296, "symmetry": "Eg", "allowed_in": "Raman", "gruneisen_parameter": 0.58, "slope_cm-1_per_GPa": 9.3, "kinetic_energy_and_motion": "F 100%; bends TiF₆ groups"}, {"frequency_cm-1": 323, "symmetry": "Au", "allowed_in": "infrared", "gruneisen_parameter": 0.35, "slope_cm-1_per_GPa": 6.2, "kinetic_energy_and_motion": "F 52%, Ti 28%, Pd 21%; bends TiF₆ groups"}, {"frequency_cm-1": 333, "symmetry": "Eu", "allowed_in": "infrared", "gruneisen_parameter": 0.3, "slope_cm-1_per_GPa": 5.4, "kinetic_energy_and_motion": "F 56%, Ti 28%, Pd 15%; bends TiF₆ groups"}, {"frequency_cm-1": 479, "symmetry": "Eg", "allowed_in": "Raman", "gruneisen_parameter": 0.11, "slope_cm-1_per_GPa": 2.9, "kinetic_energy_and_motion": "F 100%; stretches Ti–F antisymmetrically"}, {"frequency_cm-1": 510, "symmetry": "Eu", "allowed_in": "infrared", "gruneisen_parameter": 0.08, "slope_cm-1_per_GPa": 2.3, "kinetic_energy_and_motion": "F 64%, Ti 36%; stretches Ti–F antisymmetrically"}, {"frequency_cm-1": 522, "symmetry": "Au", "allowed_in": "infrared", "gruneisen_parameter": 0.28, "slope_cm-1_per_GPa": 7.8, "kinetic_energy_and_motion": "F 59%, Ti 41%; stretches Ti–F antisymmetrically"}, {"frequency_cm-1": 626, "symmetry": "Ag", "allowed_in": "Raman", "gruneisen_parameter": -0.04, "slope_cm-1_per_GPa": -1.5, "kinetic_energy_and_motion": "F 100%; stretches Ti–F symmetrically"}], "bulk_modulus_GPa": 18, "percent_change_of_axes_for_1_percent_of_volume": {"a": 0.52, "c": -0.04}}, "structure": {"cell": {"a": 5.152, "c": 14.113}, "sites": [["Pd", "3a", 0, 0, 0], ["Ti", "3b", 0, 0, 0.5], ["F", "18f", 0.0276, 0.3801, 0.2435]], "relaxed_in": "r²SCAN", "starting_structure": "a calculated one, made by putting other elements into a structure from the Materials Project or the Crystallography Open Database and relaxing it with the learned potential PET-OMat"}, "ground_state": {"method": "r²SCAN", "program": "dft", "energy_above_hull_meV_per_atom": 0, "magnetic_order": "antiferromagnetic"}, "notes_on_the_results": {"notes": ["A separate calculation of its harmonic spectrum, by frozen waves, found no imaginary mode at its own wavevectors.", "The remaining notes are on the crystal's structure and ground state.", "Without a U, the gap in r²SCAN of a compound with moments on an open d shell can be several times too narrow."]}, "run_times": {"this_property": ["r²SCAN relaxation in a fixed cell, 9 runs (16 atoms, 196 k-points, spin-polarised): from 25 s (2 steps) to 63 s (4 steps) on 16 vCPUs (AMD EPYC), summing to 7.4 min.", "r²SCAN finite-difference Γ-point phonons with their ground state, 3 runs (16 atoms, 80 k-points, spin-polarised): 4.7 to 16 min each on 16 vCPUs, summing to 33 min.", "Together these used 11 vCPU-hours."]}}